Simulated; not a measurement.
{"formula": "YAg2Sn", "space_group": "Pmmn", "property": "plasma frequency and Fermi velocity", "method": {"name": "r²SCAN", "program": "The DFT code and BoltzTraP2 26.3.1", "known_error": "In our tests on 28 metals, its plasma frequencies missed the measured ones by 13% in the median and were mostly too high, most of all in the magnets Fe and FeSn, at 1.7 and 2.6 times the measured."}, "notes": ["BoltzTraP2 interpolated the bands from 200 irreducible k-points. The sums over the Fermi surface are at 300 K, without spin–orbit coupling. The plasma frequency is Drude's, unscreened. All electrons are taken to have one mean free path λ, which isn't calculated. Correlations that make electrons heavier are left out."], "values": {"plasma_frequency_eV": 3.62, "rms_fermi_velocity_1e5_m_per_s": 5.36, "resistivity_times_mean_free_path_1e-16_ohm_m2": 21.3, "lowest_plasma_frequency_eV": 2.95, "highest_plasma_frequency_eV": 4.22, "resistivity_times_mean_free_path_along_best_axis_1e-16_ohm_m2": 17.6, "resistivity_times_mean_free_path_along_worst_axis_1e-16_ohm_m2": 29.0}, "structure": {"origin_choice": 2, "cell": {"a": 4.689, "b": 6.152, "c": 6.136}, "sites": [["Y", "2a", 0.25, 0.25, 0.108], ["Ag", "4e", 0.25, 0.5094, 0.6442], ["Sn", "2b", 0.25, 0.75, 0.2422]], "relaxed_in": "r²SCAN", "starting_structure": "a calculated one from the Alexandria database"}, "ground_state": {"method": "r²SCAN", "program": "dft", "energy_above_hull_meV_per_atom": 104, "magnetic_order": "none"}, "notes_on_the_results": {"notes": ["The plasma frequency is 4.22 eV along c, 3.58 along a and 2.95 along b, with a root mean square of 3.62. On their own k-mesh, these sums have 0.39 states per eV and atom at the Fermi level.", "The resistivity times λ is 17.6 × 10⁻¹⁶ Ω m² along c, 20.1 along a and 29.0 along b, with a harmonic mean of 21.3."]}, "run_times": {"this_property": ["r²SCAN single point with band energies (8 atoms, 250 k-points, bands at 90 k-points): 17 s on 4 vCPUs (AMD EPYC).", "r²SCAN single point with band energies, 2 runs (8 atoms, 250 k-points): 9 s (bands at 200 k-points) and 11 s (bands at 320 k-points) on 16 vCPUs (AMD EPYC).", "BoltzTraP2, band interpolation and Boltzmann transport, 2 runs (8 atoms): 7 s (5 bands, 90 irreducible k-points) and 7 s (6 bands, 200 irreducible k-points) on 4 vCPUs (AMD EPYC).", "Together these used 7.4 vCPU-minutes."]}}